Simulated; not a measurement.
{"subject": "β-Ga₂O₃ with S on 1.11% of the O sites (6.3×10²⁰ cm⁻³)", "series": ["Dopants on 1.11% of the O sites of β-Ga₂O₃ (6.3×10²⁰ cm⁻³)", "S on O in β-Ga₂O₃"], "host": {"name": "β-Ga₂O₃", "space_group": "C2/m", "conventional_vectors_ang": {"a": [12.256, 0.0, 0.005], "b": [0.0, 3.04, 0.0], "c": [-1.389, 0.0, 5.641]}, "about": "Its lattice was relaxed beforehand in our DFT code, with r²SCAN.", "conduction_edge_at": "Γ", "valence_edge_at": "a point 0.70 Å⁻¹ from Γ"}, "cell": {"about": "One neutral dopant in a periodic cell with the undoped lattice, so the dopants form an ordered array, all of them substitutional, with no pairs, clusters or compensating defects. It doesn't show whether so much can be dissolved, or how much of it would be active in a real sample. In particular, one neutral dopant can't form a negative DX centre by taking another's electron.", "formula": "Ga60O89S", "nearest_dopants_apart_ang": 12.1, "vectors_ang": [[7.517, 7.599, -5.638], [7.517, -7.599, -5.638], [-10.868, 0.0, -5.646]]}, "structure": {"method": "r²SCAN in VASP 6.6.1 (our patched build), on a k-mesh of 3×3×3, through Γ, with our own optimiser. PBEsol first relaxed 8 starts with no symmetry in a cell of 60 atoms: the dopant on each of the 3 distinct sites, and on the best one or two, with its neighbours moved out or in, with a bond broken in either of two ways, and shaken. r²SCAN then relaxed the lowest few there, each with the symmetry that it nearly had, and the best once more with no symmetry and a bond stretched. The lowest, and up to three others that might be lower at this concentration, were then relaxed in this cell. A form with less symmetry is taken only if it's lower by about 0.03 eV. In r²SCAN, a dopant whose valence differs from the replaced atom's began with a moment, and unless one is given lost it, or was lower without it. A hybrid's own relaxation, which wasn't run, might trap a carrier that this leaves free.", "site": "O 4i, beside 3 Ga (1 of them tetrahedral)", "point_group": "m", "keeps_the_site's_symmetry": true, "dopant's_move_ang": 0.42, "bonds_ang": ["Ga 2.180", "Ga 2.272", "Ga 2.272"], "the_replaced_atom's_bonds_ang": ["Ga 1.836", "Ga 1.945", "Ga 1.945"], "atoms_near_the_dopant_ang": ["S 0.000 0.000 0.000", "Ga -0.991 0.000 -1.942", "Ga -0.800 1.620 1.377", "Ga -0.800 -1.620 1.377", "O 2.080 1.546 -1.146", "O 2.080 -1.546 -1.145", "O 1.156 1.578 2.053", "O 1.156 -1.578 2.053", "O -0.935 0.000 2.717", "Ga 2.425 1.520 0.666", "Ga 2.425 -1.520 0.666", "O 0.472 0.000 -3.074", "O -0.410 3.088 0.134", "O -0.410 -3.088 0.134", "O -1.924 1.564 -2.010", "O -1.925 -1.564 -2.010", "O -2.682 -1.529 0.940", "O -2.682 1.529 0.940", "Ga 2.367 0.000 -2.291", "Ga 0.950 0.000 3.409", "O 3.430 0.000 0.960", "Ga -0.872 3.042 -1.643", "Ga -0.872 -3.042 -1.643", "Ga -3.673 0.000 0.654", "O -0.939 -3.062 2.704", "O -0.939 3.062 2.704"]}, "lattice_strain": {"method": "r²SCAN in VASP 6.6.1 (our patched build): the doped cell's stress, less the undoped cell's and corrected for the plane waves' cutoff and the forces left on its atoms, over the host's stiffness. This is the strain that would free the cell, to first order, averaged over the dopant's orientations. It includes the free carriers' own effect. The bands below are at the undoped lattice, and the gap's further change is the undoped host's under this strain, in r²SCAN.", "known_error": "Against measured lattices, for 17 dopants in Si, Ge, diamond, GaAs, GaSb and two oxides, the median error in the strain over the dopants' density was 0.25 Å³, or 9%, with every sign right, which passed our check. In those oxides, Nb's in SrTiO₃ was 1% too large, and Sn's in In₂O₃ 37% too small. It has no layered host.", "mean_linear_strain_percent": 0.236, "by_axis_percent": {"along a": 0.05, "along b": 0.243, "normal to a and b": 0.415}, "linear_strain_over_the_dopants'_density_ang3": 3.72, "gap's_further_change_eV": -0.057}, "bands": {"method": "Each method is a self-consistent run in VASP 6.6.1 (our patched build) on the structure above, with a Gaussian smearing of 0.08 eV and no spin–orbit coupling. Our own script unfolds its orbitals by projecting them on the host's Bloch states. A doped cell's band edge is where most of the weight of the host's edge state has gone, so the dopant's own states may lie in the gap beyond it. Where the dopant splits degenerate states, an edge or valley is the mean of those that fold onto one k-point of the cell. Changes are from the same cell with no dopant, and an edge's own shift is against the mean potential at the cores of the host's atoms beyond the dopant's neighbours. A share on an atom is that of the weight within all the atoms' spheres. Carriers count as free where over half of their orbital (or 35%, if that gives a whole number of them) lies on the host's few states nearest the edge, or nearly all on its nearest dozen, and the edge itself holds some. Two filled orbitals that share one such state evenly count as one. The plane waves reach 430 eV, with the PAW files Ga_d_GW, O_GW and S_GW. The array folds host states near the conduction edge onto each other, and the dopant's self-consistent potential mixes them. The scattering potential is the root-mean-square matrix element between those that first become nearly level, about 0.92 eV from the edge and 0.56 Å⁻¹ apart, times the cell's volume. Where a second band is nearly level at the same wavevector, the mean includes the element with it too, which may be zero by symmetry. In the Born approximation the rate of scattering between them goes as its square. It isn't a mobility, and says nothing of scattering between other states. It's left out where the dopant mixes them strongly with further levels. Levels are from the doped cell's valence edge, and their ranges are over the k-points that were run. The dopant's own are the states with over a quarter of their weight on it, within the energies that were looked at.", "known_error": "For 11 isovalent dopants in tetrahedral hosts and In₂O₃, HSE06's change of gap, with the lattice free, always had the measured sign, and a median error of 0.02 eV, or 18% (15 to 34% in the meta-GGAs). It missed our check on the differences between one host's dopants. In our tests on F in ZnO and Al in Si, a cutoff of 620 eV with finer grids moved the meta-GGAs' change of gap, Fermi level and mass by at most 1%. For Al in 54 atoms of Si, a finer k-mesh moved HSE06's by 3%, 1% and under 1%. The array's shape matters. For 147 dopants in two shapes of cell, scaled to one concentration, r²SCAN's change of gap differed by a median of 0.012 eV (28% of it), and for one in ten by over 0.04 eV, or more than its own size. ", "r²SCAN, a meta-GGA": {"k_mesh": "3×3×3, through Γ", "spin": "It was run without spin.", "outcome": "It gives no free carriers.", "undoped_gap_eV": 2.964, "gap_change_eV": 0.102, "conduction_edge": {"shift_eV": 0.057, "weight_kept_percent": 99, "on_the_dopant_percent": 0.7}, "valence_edge": {"shift_eV": -0.045, "weight_kept_percent": 80, "on_the_dopant_percent": 5.1, "split_between": [{"shift_eV": -0.031, "weight_percent": 73}, {"shift_eV": 0.405, "weight_percent": 14}]}, "gap_between_the_cell's_filled_and_empty_bands_at_the_k_points_run_eV": 2.601, "conduction_band_at_the_level_that_one_electron_for_each_dopant_would_reach": {"slope_over_the_undoped_band's": 1.0, "with_only_the_seven_nearest_put_down_to_the_array": 1.0, "with_the_array's_own_slowing": 1.0, "weight_kept_percent": 98, "on_the_dopant_percent": 0.8, "mostly_in_its_shell": "p", "on_the_replaced_atom_when_undoped_percent": 0.6}, "impurity_bands_in_the_gap": [{"mean_eV": 0.33, "range_eV": [0.2, 0.46], "filled_percent": 100, "on_the_dopant_percent": 30, "on_its_neighbours_percent": 6, "can_hold_electrons": 4}], "dopant's_own_levels": [{"shell": "p", "lies": "in the gap", "mean_eV": 0.34, "range_eV": [0.2, 0.46], "filled_percent": 100, "on_the_dopant_percent": 31}], "energies_looked_at_eV": [-1.1, 6.6], "notes": ["The cell's own gap is narrower than that between these edges, since other states lie between them."]}, "TASK, a meta-GGA made for band gaps": {"k_mesh": "3×3×3, through Γ", "spin": "It was run without spin.", "outcome": "It gives no free carriers.", "undoped_gap_eV": 4.06, "gap_change_eV": 0.097, "conduction_edge": {"shift_eV": 0.054, "weight_kept_percent": 99, "on_the_dopant_percent": 0.6}, "valence_edge": {"shift_eV": -0.043, "weight_kept_percent": 82, "on_the_dopant_percent": 5.1, "split_between": [{"shift_eV": -0.049, "weight_percent": 44}, {"shift_eV": -0.001, "weight_percent": 30}, {"shift_eV": 0.464, "weight_percent": 12}]}, "gap_between_the_cell's_filled_and_empty_bands_at_the_k_points_run_eV": 3.634, "conduction_band_at_the_level_that_one_electron_for_each_dopant_would_reach": {"slope_over_the_undoped_band's": 1.0, "with_only_the_seven_nearest_put_down_to_the_array": 1.0, "with_the_array's_own_slowing": 1.0, "weight_kept_percent": 98, "on_the_dopant_percent": 0.7, "mostly_in_its_shell": "s", "on_the_replaced_atom_when_undoped_percent": 0.5}, "impurity_bands_in_the_gap": [{"mean_eV": 0.38, "range_eV": [0.25, 0.52], "filled_percent": 100, "on_the_dopant_percent": 31, "on_its_neighbours_percent": 6, "can_hold_electrons": 4}], "dopant's_own_levels": [{"shell": "p", "lies": "in the gap", "mean_eV": 0.39, "range_eV": [0.25, 0.52], "filled_percent": 100, "on_the_dopant_percent": 31}], "energies_looked_at_eV": [-1.1, 7.7], "notes": ["The cell's own gap is narrower than that between these edges, since other states lie between them."]}, "LAK, a meta-GGA made for gaps and bonding": {"k_mesh": "3×3×3, through Γ", "spin": "It was run without spin.", "outcome": "It gives no free carriers.", "undoped_gap_eV": 3.245, "gap_change_eV": 0.109, "conduction_edge": {"shift_eV": 0.061, "weight_kept_percent": 99, "on_the_dopant_percent": 0.7}, "valence_edge": {"shift_eV": -0.047, "weight_kept_percent": 78, "on_the_dopant_percent": 4.4, "split_between": [{"shift_eV": -0.034, "weight_percent": 71}, {"shift_eV": 0.372, "weight_percent": 15}]}, "gap_between_the_cell's_filled_and_empty_bands_at_the_k_points_run_eV": 2.92, "conduction_band_at_the_level_that_one_electron_for_each_dopant_would_reach": {"slope_over_the_undoped_band's": 1.0, "with_only_the_seven_nearest_put_down_to_the_array": 1.0, "with_the_array's_own_slowing": 1.0, "weight_kept_percent": 98, "on_the_dopant_percent": 0.8, "mostly_in_its_shell": "s", "on_the_replaced_atom_when_undoped_percent": 0.5}, "scattering_potential_for_electrons_eV_ang3": 4.0, "impurity_bands_in_the_gap": [{"mean_eV": 0.3, "range_eV": [0.18, 0.43], "filled_percent": 100, "on_the_dopant_percent": 29, "on_its_neighbours_percent": 6, "can_hold_electrons": 4}], "dopant's_own_levels": [{"shell": "p", "lies": "in the gap", "mean_eV": 0.31, "range_eV": [0.18, 0.43], "filled_percent": 100, "on_the_dopant_percent": 29}], "energies_looked_at_eV": [-1.1, 6.9], "notes": ["The cell's own gap is narrower than that between these edges, since other states lie between them."]}, "no_result": {"HSE06": "It wasn't run in this cell."}, "agreement": "The methods agree on the number of free carriers. At the undoped lattice the gap widens in r²SCAN, TASK and LAK."}, "run_times": ["PBEsol relaxation of a doped cell in VASP, 8 runs (60 atoms): 221 to 439 s each on 8 vCPUs (AMD EPYC).", "r²SCAN relaxation of a doped cell in VASP, 3 runs (60 to 150 atoms): 1,181 to 8,429 s each on 32 vCPUs (AMD EPYC).", "r²SCAN bands of the doped cell in VASP (150 atoms): 2,596 s on 32 vCPUs (AMD EPYC).", "r²SCAN bands of the undoped cell in VASP (150 atoms): 3,555 s on 32 vCPUs (AMD EPYC).", "TASK bands of the doped cell in VASP (150 atoms): 2,939 s on 32 vCPUs (Intel Xeon).", "TASK bands of the undoped cell in VASP (150 atoms): 3,076 s on 32 vCPUs (Intel Xeon).", "LAK bands of the doped cell in VASP (150 atoms): 4,462 s on 32 vCPUs (AMD EPYC).", "LAK bands of the undoped cell in VASP (150 atoms): 3,774 s on 32 vCPUs (AMD EPYC).", "r²SCAN stress of the doped cell in VASP (150 atoms): 3,657 s on 32 vCPUs (Intel Xeon).", "r²SCAN stress of the undoped cell in VASP (150 atoms): 4,655 s on 32 vCPUs (AMD EPYC)."]}